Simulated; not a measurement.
{"formula": "YCrGeO5", "space_group": "Pbam", "property": "band gap", "method": {"name": "HSE06, without phonons or spin–orbit coupling", "program": "dft", "known_error": "In our tests on 44 magnetic insulators of 3d metals, HSE06 missed the measured gap, mostly an edge of absorption, by 0.7 eV on average, and was usually too wide."}, "notes": ["HSE06's band edges were sought on its k-mesh, at points where the ground state's bands lie at or near their edges, and where its own levels pointed to a narrower gap. So a place that symmetry doesn't fix is usually taken from those bands, and is only rough.", "Excitations within a partly filled d shell can absorb light far below this gap.", "Coordinates of k are in the reciprocal axes of the conventional cell.", "The remaining notes are on the crystal's structure and ground state.", "r²SCAN+U can choose the wrong magnetic order, or give one to a crystal that really has none."], "structure": {"cell": {"a": 7.365, "b": 8.424, "c": 5.688}, "sites": [["Y", "4g", 0.1447, 0.3259, 0], ["Cr", "4e", 0, 0, 0.2522], ["Ge", "4h", 0.1136, 0.644, 0.5], ["O", "4f", 0, 0.5, 0.2872], ["O", "4g", 0.1693, 0.0556, 0], ["O", "4h", 0.1622, 0.0768, 0.5], ["O", "8i", 0.1056, 0.783, 0.252]], "relaxed_in": "r²SCAN+U (U = 1 eV on Cr)", "starting_structure": "a calculated one from the Materials Project"}, "values": {"band_gap_eV": 4.78, "gap_type": "indirect", "valence_top_at": "near k = (0.5, 0.5, 0.44)", "conduction_bottom_at": "Γ", "least_direct_gap_eV": 4.84, "least_direct_gap_at": "Γ", "sizes_of_the_largest_moments_within_atomic_spheres_μB": {"Cr": 2.4}}, "ground_state": {"method": "r²SCAN+U", "program": "dft", "energy_above_hull_meV_per_atom": 0, "band_gap_eV": 3.44, "magnetic_order": "antiferromagnetic"}, "run_times": {"this_property": ["HSE06 single point with band energies (32 atoms, 16 k-points, bands at 3 k-points, spin-polarised): 84 s on 16 vCPUs (AMD EPYC)."]}}